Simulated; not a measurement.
{"formula": "Al10Si2O19", "space_group": "Pm", "property": "electric field gradients and quadrupole couplings", "method": {"name": "r²SCAN", "program": "dft", "known_error": "In our tests on 74 crystals, 83 quadrupole couplings of various elements lay typically 10% from the measured ones, and within 25% four times in five, though small ones can be far off."}, "notes": ["The gradients are for atoms at rest. Vzz is the tensor's principal value of largest size. A coupling is the size of eQVzz/h, for the isotope's tabulated quadrupole moment Q (Stone, IAEA, INDC(NDS)-0833, 2021). A site's number counts its element's sites in the structure's order.", "The remaining notes are on the crystal's structure and ground state.", "The gap in r²SCAN is typically 20 to 30% too narrow, by our tests."], "caution": "Some of these results are doubtful; see the notes after them.", "structure": {"cell": {"a": 7.392, "b": 2.907, "c": 16.04, "beta": 90.09}, "sites": [["Al", "1a", 0, 0, 0], ["Al", "1a", 0.0256, 0, 0.2399], ["Al", "1a", 0.0871, 0, 0.5488], ["Al", "1a", 0.5062, 0, 0.5267], ["Al", "1a", 0.5989, 0, 0.9764], ["Al", "1a", 0.897, 0, 0.8201], ["Al", "1b", 0.2395, 0.5, 0.3914], ["Al", "1b", 0.2623, 0.5, 0.8842], ["Al", "1b", 0.7388, 0.5, 0.1352], ["Al", "1b", 0.7685, 0.5, 0.6535], ["Si", "1a", 0.3919, 0, 0.6997], ["Si", "1a", 0.4129, 0, 0.2333], ["O", "1a", 0.1238, 0, 0.3416], ["O", "1a", 0.1278, 0, 0.8415], ["O", "1a", 0.229, 0, 0.1821], ["O", "1a", 0.3072, 0, 0.6049], ["O", "1a", 0.3785, 0, 0.4377], ["O", "1a", 0.4217, 0, 0.9029], ["O", "1a", 0.5979, 0, 0.1801], ["O", "1a", 0.6063, 0, 0.6854], ["O", "1a", 0.8134, 0, 0.9234], ["O", "1a", 0.8714, 0, 0.0901], ["O", "1a", 0.912, 0, 0.6215], ["O", "1b", 0.0923, 0.5, 0.4908], ["O", "1b", 0.1272, 0.5, 0.9827], ["O", "1b", 0.3403, 0.5, 0.7435], ["O", "1b", 0.4198, 0.5, 0.2897], ["O", "1b", 0.5917, 0.5, 0.0359], ["O", "1b", 0.6265, 0.5, 0.5494], ["O", "1b", 0.8432, 0.5, 0.765], ["O", "1b", 0.8971, 0.5, 0.2271]], "relaxed_in": "r²SCAN", "starting_structure": "a calculated one from the Materials Project"}, "values": {"sites": {"Al1": {"Vzz_1e21_V_per_m2": 2.47, "asymmetry": 0.44, "Vzz_axis": "towards a neighbouring O", "isotope": "27Al", "quadrupole_coupling_size_MHz": 8.76, "highest_NQR_line_MHz": 2.54}, "Al2": {"Vzz_1e21_V_per_m2": 1.7, "asymmetry": 0.01, "Vzz_axis": "along c", "isotope": "27Al", "quadrupole_coupling_size_MHz": 6.04, "highest_NQR_line_MHz": 1.81}, "Al3": {"Vzz_1e21_V_per_m2": 3.2, "asymmetry": 0.32, "Vzz_axis": "towards a neighbouring O", "isotope": "27Al", "quadrupole_coupling_size_MHz": 11.3, "highest_NQR_line_MHz": 3.33}, "Al4": {"Vzz_1e21_V_per_m2": 4.66, "asymmetry": 0.35, "Vzz_axis": "at 78° to its shortest bond (to O)", "isotope": "27Al", "quadrupole_coupling_size_MHz": 16.5, "highest_NQR_line_MHz": 4.84}, "Al5": {"Vzz_1e21_V_per_m2": 1.37, "asymmetry": 0.91, "Vzz_axis": "towards a neighbouring O", "isotope": "27Al", "quadrupole_coupling_size_MHz": 4.84, "highest_NQR_line_MHz": 1.3}, "Al6": {"Vzz_1e21_V_per_m2": 0.74, "asymmetry": 0.3, "Vzz_axis": "at 49° to its shortest bond (to O)", "isotope": "27Al", "quadrupole_coupling_size_MHz": 2.63, "highest_NQR_line_MHz": 0.776}, "Al7": {"Vzz_1e21_V_per_m2": 2.68, "asymmetry": 0.56, "Vzz_axis": "towards a neighbouring O", "isotope": "27Al", "quadrupole_coupling_size_MHz": 9.5, "highest_NQR_line_MHz": 2.7}, "Al8": {"Vzz_1e21_V_per_m2": 2.82, "asymmetry": 0.52, "Vzz_axis": "at 16° to its shortest bond (to O)", "isotope": "27Al", "quadrupole_coupling_size_MHz": 10.0, "highest_NQR_line_MHz": 2.86}, "Al9": {"Vzz_1e21_V_per_m2": 0.76, "asymmetry": 0.61, "Vzz_axis": "at 90° to its shortest bond (to O)", "isotope": "27Al", "quadrupole_coupling_size_MHz": 2.69, "highest_NQR_line_MHz": 0.76}, "Al10": {"Vzz_1e21_V_per_m2": 0.63, "asymmetry": 0.57, "Vzz_axis": "at 53° to its shortest bond (to O)", "isotope": "27Al", "quadrupole_coupling_size_MHz": 2.22, "highest_NQR_line_MHz": 0.631}, "Si1": {"Vzz_1e21_V_per_m2": 2.27, "asymmetry": 0.13}, "Si2": {"Vzz_1e21_V_per_m2": -5.24, "asymmetry": 0.23}, "O1": {"Vzz_1e21_V_per_m2": -4.7, "asymmetry": 0.28, "isotope": "17O", "quadrupole_coupling_size_MHz": 2.91, "highest_NQR_line_MHz": 0.859}, "O2": {"Vzz_1e21_V_per_m2": -4.0, "asymmetry": 0.31, "isotope": "17O", "quadrupole_coupling_size_MHz": 2.47, "highest_NQR_line_MHz": 0.729}, "O3": {"Vzz_1e21_V_per_m2": 6.21, "asymmetry": 0.53, "isotope": "17O", "quadrupole_coupling_size_MHz": 3.84, "highest_NQR_line_MHz": 1.1}, "O4": {"Vzz_1e21_V_per_m2": -6.73, "asymmetry": 0.65, "isotope": "17O", "quadrupole_coupling_size_MHz": 4.17, "highest_NQR_line_MHz": 1.17}, "O5": {"Vzz_1e21_V_per_m2": -4.64, "asymmetry": 0.01, "isotope": "17O", "quadrupole_coupling_size_MHz": 2.87, "highest_NQR_line_MHz": 0.862}, "O6": {"Vzz_1e21_V_per_m2": -3.87, "asymmetry": 0.54, "isotope": "17O", "quadrupole_coupling_size_MHz": 2.4, "highest_NQR_line_MHz": 0.684}, "O7": {"Vzz_1e21_V_per_m2": -6.94, "asymmetry": 0.74, "isotope": "17O", "quadrupole_coupling_size_MHz": 4.29, "highest_NQR_line_MHz": 1.19}, "O8": {"Vzz_1e21_V_per_m2": 5.73, "asymmetry": 0.94, "isotope": "17O", "quadrupole_coupling_size_MHz": 3.55, "highest_NQR_line_MHz": 0.947}, "O9": {"Vzz_1e21_V_per_m2": -4.98, "asymmetry": 0.05, "isotope": "17O", "quadrupole_coupling_size_MHz": 3.08, "highest_NQR_line_MHz": 0.925}, "O10": {"Vzz_1e21_V_per_m2": -4.65, "asymmetry": 0.24, "isotope": "17O", "quadrupole_coupling_size_MHz": 2.88, "highest_NQR_line_MHz": 0.853}, "O11": {"Vzz_1e21_V_per_m2": -5.18, "asymmetry": 0.06, "isotope": "17O", "quadrupole_coupling_size_MHz": 3.21, "highest_NQR_line_MHz": 0.961}, "O12": {"Vzz_1e21_V_per_m2": -4.54, "asymmetry": 0.31, "isotope": "17O", "quadrupole_coupling_size_MHz": 2.81, "highest_NQR_line_MHz": 0.828}, "O13": {"Vzz_1e21_V_per_m2": -4.9, "asymmetry": 0.3, "isotope": "17O", "quadrupole_coupling_size_MHz": 3.03, "highest_NQR_line_MHz": 0.895}, "O14": {"Vzz_1e21_V_per_m2": 9.74, "asymmetry": 0.66, "isotope": "17O", "quadrupole_coupling_size_MHz": 6.03, "highest_NQR_line_MHz": 1.69}, "O15": {"Vzz_1e21_V_per_m2": -9.0, "asymmetry": 0.91, "isotope": "17O", "quadrupole_coupling_size_MHz": 5.57, "highest_NQR_line_MHz": 1.49}, "O16": {"Vzz_1e21_V_per_m2": -4.56, "asymmetry": 0.37, "isotope": "17O", "quadrupole_coupling_size_MHz": 2.82, "highest_NQR_line_MHz": 0.825}, "O17": {"Vzz_1e21_V_per_m2": -4.34, "asymmetry": 0.33, "isotope": "17O", "quadrupole_coupling_size_MHz": 2.69, "highest_NQR_line_MHz": 0.79}, "O18": {"Vzz_1e21_V_per_m2": -5.06, "asymmetry": 0.3, "isotope": "17O", "quadrupole_coupling_size_MHz": 3.13, "highest_NQR_line_MHz": 0.924}, "O19": {"Vzz_1e21_V_per_m2": -4.6, "asymmetry": 0.29, "isotope": "17O", "quadrupole_coupling_size_MHz": 2.85, "highest_NQR_line_MHz": 0.84}}}, "ground_state": {"method": "r²SCAN", "program": "dft", "energy_above_hull_meV_per_atom": 88, "magnetic_order": "none"}, "notes_on_the_results": {"notes": ["By Löwdin's projections, Al3's p orbital along the axis of Vzz holds 0.37 electrons, and the two across it 0.38 each on average; Al4's p orbital along the axis of Vzz holds 0.35 electrons, and the two across it 0.39 each on average; Al8's p orbital along the axis of Vzz holds 0.38 electrons, and the two across it 0.41 each on average. These counts move charge from anions to cations, so they compare only between sites with like neighbours, and to about 0.03 electron. In our tests an imbalance of under 0.2 electron followed the gradient poorly.", "Where the asymmetry is near 1, Vzz's sign and axis say little.", "The remaining notes are on the crystal's structure and ground state.", "Another structure of this formula, one from the Materials Project in space group Pm too but with its atoms arranged differently, lies 13 meV per atom below the crystal."]}, "run_times": {"this_property": ["r²SCAN single point with electric field gradients (31 atoms, 120 k-points): 14 s on 16 vCPUs (AMD EPYC).", "r²SCAN single point (31 atoms, 120 k-points): 22 s on 16 vCPUs (AMD EPYC).", "Together these used 9.6 vCPU-minutes."]}}